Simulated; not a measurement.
{"formula": "ZnAlAsS", "space_group": "R3m", "property": "point defect", "of": {"defect": "Li on Zn's site"}, "method": {"name": "r²SCAN supercell at one k-point, searched from several starting structures in PBEsol, corrected for its size, and set against HSE06's band edges", "program": "VASP 6.6.1, with our DFT code for the band edges and the permittivity, and pydefect 0.10.1 for the correction", "known_error": "Twenty-four acceptors' levels were 0.26 eV from measured ones on average, and mostly too deep, and localised holes were up to 0.8 eV too deep; formation energies were 0.5 eV off for Schottky and Frenkel pairs, nearly all in halides, and a like calculation of neutral oxygen vacancies was 0.8 eV off."}, "notes": ["Charges from +1 to −1 were calculated, in a supercell of 48 atoms whose images lie 10.4 Å apart. There, at one mean-value k-point, away from Γ, VASP relaxed ten defect structures with PBEsol, and then, with r²SCAN, the best at each charge that the defect held. A relaxation stops, often at its first step in the second functional, once it is predicted to gain under 4 meV more in the first or 8 meV in the second, and that gain is counted. One that runs out of steps may have up to 50 meV left. The size correction (after Kumagai and Oba) uses a static permittivity of 9.5 to 9.9 by axis.", "Only the nearest neighbours are listed, so longer bonds may be left out.", "The remaining notes are on the crystal's structure and ground state.", "The gap in r²SCAN is typically 20 to 30% too narrow, by our tests."], "caution": "Some of these results are doubtful; see the notes after them.", "structure": {"cell": {"a": 3.932, "c": 19.068}, "sites": [["Zn", "3a", 0, 0, 0], ["Al", "3a", 0, 0, 0.4972], ["As", "3a", 0, 0, 0.8733], ["S", "3a", 0, 0, 0.3762]], "relaxed_in": "r²SCAN", "starting_structure": "a calculated one from the Alexandria database"}, "values": {"host_band_gap_eV": 2.27, "stable_charges": [0, -1], "further_charges_may_be_stable": true, "transition_levels": [{"charges": "0/-1", "above_valence_band_eV": 0.35, "below_conduction_band_eV": 1.92, "kind": "hole localised at the defect"}], "formation_energy_with_fermi_level_at_valence_band_top_eV": {"0": 1.06, "-1": 1.41}, "formation_energy_with_fermi_level_in_mid_gap_eV": 0.28, "growth_for_these_energies": {"favours_the_defect": "most", "chemical_potentials_from_elements_at_0_K_eV": {"Li": -1.42, "Zn": -0.24}, "in_equilibrium_with": ["solid AlAs from the Materials Project", "solid ZnS from the Materials Project", "solid ZnAs₂ from the Materials Project", "solid LiAlS₂ from the Materials Project", "solid LiZnAs from the Materials Project"]}, "unpaired_electrons": {"0": 1, "-1": 0}, "capture_of_a_carrier": {"charge_before": 0, "captures": "electron", "zero_phonon_line_eV": 1.92, "relaxation_energy_eV": 0.62, "mean_phonon_energy_meV": 34, "huang_rhys_factor": 18.4, "classical_barrier_to_nonradiative_capture_eV": 0.68, "emission_peak_if_radiative_eV": 1.3, "emission_width_at_300_K_eV": 0.45}}, "ground_state": {"method": "r²SCAN", "program": "our DFT code", "energy_above_hull_meV_per_atom": 3, "magnetic_order": "none"}, "notes_on_the_results": {"notes": ["Aligned by the mean electrostatic potential, HSE06's valence-band top lies 0.27 eV below r²SCAN's, and its conduction-band bottom 0.19 eV above r²SCAN's, whose gap is 1.81 eV with the supercell's settings. Unless it is said below, a deep level stays put while those edges move, so its depth changes by that edge's shift.", "At the level (0/−1) the hole is localised on a single As (one with 3 Al and 1 Li neighbours). Its energy is taken from the orbital that it empties, in the distorted cell with that orbital filled, since r²SCAN would spread it out, and moves with the valence-band top from r²SCAN to HSE06. It isn't known whether the defect can turn positive, since no starting structure put a second hole into the first one's distortion.", "At a charge of −1, it has 3 S at 2.45 Å and 1 As at 2.51 Å, where Zn had 3 S at 2.41 Å and 1 As at 2.42 Å. At a charge of 0 the defect has the localised hole. 64% of its orbital is on one As. The As's 3 bonds to Al, of 2.39 Å, lengthen by 0.04 Å, and its bond to Li, of 2.51 Å, lengthens by 0.43 Å. The As moves 0.35 Å relative to those neighbours.", "These energies put the crystal 3 meV per atom above its competing phases of other formulas, which is within the functional's error, so it is taken as level with them, which narrows the chemical potentials' range or fixes them.", "At a charge of 0 the defect can capture an electron from the conduction-band bottom, which frees 1.92 eV. The atoms then move, by 3.3 amu^½ Å in mass-weighted distance, and give 0.62 eV to phonons, so the emission peaks at 1.30 eV. Of that relaxation, 0.11 eV is the correction for the cell's size, mostly for the ions' polarisation beyond it. The motion and its forces are only those within the cell. By the forces that set off that motion, the phonons' mean energy is 34 meV, and so the Huang–Rhys factor is 18. That makes the band 0.34 eV wide at half its height in the cold, and 0.45 eV at 300 K. The two states' parabolas cross 0.68 eV up, which is the classical barrier to capture without light. Any error in HSE06's gap passes into these energies. Stiff modes rule the phonons' mean energy, so the Huang–Rhys factor is a lower bound. In our tests in GaN, this method's emission peaks were 0.15 to 0.9 eV too low.", "With the Fermi level less than 0.86 eV below the conduction-band bottom its energy is below zero, so it would form until it had pushed the Fermi level back."]}, "run_times": {"this_property": ["Our DFT code, r²SCAN single point (4 atoms, 108 k-points): 5 s on 4 vCPUs (AMD EPYC).", "Our DFT code, HSE06 single point (4 atoms, 108 k-points): 8 s on 16 vCPUs (AMD EPYC).", "Our DFT code, r²SCAN single point with band energies (4 atoms, 256 k-points, bands at 4 k-points): 6 s on 4 vCPUs (AMD EPYC).", "Our DFT code, r²SCAN DFPT Γ-point phonons, permittivity and Born charges with their ground state (4 atoms, 196 k-points, further k-points of its own for the field's response): 27 s on 4 vCPUs (AMD EPYC).", "pydefect, finite-size charge corrections, 12 runs: 2 to 4 s each on 4 vCPUs, summing to 28 s.", "Its runs, timed or not, include those on the perfect crystal, and any on an element, but not those behind its hull of competing phases."]}}